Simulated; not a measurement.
{"formula": "Na2AgInBr6", "space_group": "R3", "property": "band gap", "method": {"name": "HSE06, without phonons or spin–orbit coupling, but for the values that name the coupling", "program": "dft", "known_error": "In our tests on 80 compounds of Cu or Ag, HSE06 missed the measured gap by 0.35 eV on average, and was usually too narrow."}, "notes": ["HSE06's band edges were sought on its k-mesh, at points where the ground state's bands lie at or near their edges, and where its own levels pointed to a narrower gap. So a place that symmetry doesn't fix is usually taken from those bands, and is only rough.", "Coordinates of k are in the reciprocal axes of the conventional cell."], "values": {"band_gap_eV": 2.6, "gap_type": "indirect, but nearly direct", "valence_top_at": "near k = (0, 0, 0.22)", "conduction_bottom_at": "Γ", "least_direct_gap_eV": 2.62, "least_direct_gap_at": "Γ", "band_gap_with_spin_orbit_eV": 2.58}, "structure": {"cell": {"a": 7.16, "c": 19.015}, "sites": [["Na", "3a", 0, 0, 0], ["Na", "3a", 0, 0, 0.4907], ["Ag", "3a", 0, 0, 0.1964], ["In", "3a", 0, 0, 0.688], ["Br", "9b", 0.0037, 0.3745, 0.4323], ["Br", "9b", 0.0403, 0.6825, 0.2674]], "relaxed_in": "r²SCAN+rVV10", "starting_structure": "a calculated one from the Alexandria database"}, "ground_state": {"method": "r²SCAN+rVV10", "program": "dft", "energy_above_hull_meV_per_atom": 23, "band_gap_eV": 1.88, "magnetic_order": "none"}, "notes_on_the_results": {"notes": ["At their nearest, the two edges' k-points lie 0.07 Å⁻¹ apart.", "The gap with spin–orbit coupling is HSE06's, less the 0.02 eV that the coupling takes from the gap in r²SCAN on this structure."]}, "run_times": {"this_property": ["HSE06 single point with band energies (10 atoms, 50 k-points, bands at 3 k-points): 28 s on 16 vCPUs (AMD EPYC).", "r²SCAN single point, 2 runs (10 atoms): 13 s (50 k-points) and 24 s (162 k-points) on 4 vCPUs (Intel Xeon).", "r²SCAN single point with band energies, 3 runs (10 atoms, 50 k-points): from 16 s (bands at 21 k-points) to 28 s (bands at 40 k-points) on 4 vCPUs (Intel Xeon), summing to 63 s.", "r²SCAN+SOC single point with band energies (10 atoms, 50 k-points, with a search for the band edges over many further k-points): 43 s on 16 vCPUs (Intel Xeon).", "Together these used 26 vCPU-minutes.", "Of these, the runs added for a study of the band edges with spin–orbit coupling (methods run: r²SCAN, r²SCAN+SOC) used 18 vCPU-minutes.", "A calculation may also rest on runs that weren't added for it."]}}